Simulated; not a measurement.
{"formula": "Zn2SnTe4", "space_group": "P-42m", "property": "electronic permittivity and Born charges", "method": {"name": "HSE06 perturbation theory, with the ions held, on the structure from r²SCAN+rVV10", "program": "dft", "known_error": "In our tests of HSE06 on 19 crystals without moments, the electronic permittivity was typically 2% from the measured one, and at worst 35% too low."}, "notes": ["HSE06, or a U, can also open a gap in a crystal that is really a metal, and an insulator's response then doesn't apply to it.", "The indices and the reflectance, at normal incidence, hold well below the gap and above the vibrations, and the polarisability is by Clausius and Mossotti's relation. A single permittivity is a mean over directions, and the single index and the reflectance follow from the mean electronic permittivity. The principal indices are listed lowest first, and the birefringence is their spread.", "Tensors have x along a and y in the plane of a and b, and a Born tensor is that of the atom at its site's listed position, with a row for each direction of the field.", "The structure's stability wasn't tested in HSE06.", "The remaining notes are on the crystal's structure and ground state.", "The ground state's two gaps alone don't show whether spin–orbit coupling has inverted the bands."], "caution": "Some of these results are doubtful; see the notes after them.", "structure": {"cell": {"a": 6.055, "c": 6.008}, "sites": [["Zn", "2e", 0.5, 0, 0], ["Sn", "1b", 0.5, 0.5, 0.5], ["Te", "4n", 0.2241, 0.2241, 0.257]], "relaxed_in": "r²SCAN+rVV10", "starting_structure": "a calculated one from the Alexandria database"}, "values": {"electronic_permittivity": 9.57, "refractive_index": 3.09, "principal_refractive_indices": [3.079, 3.101, 3.101], "birefringence": 0.021, "reflectance_below_the_gap": 0.262, "electronic_polarisability_Å3_per_formula_unit": 39.0, "electronic_permittivity_tensor": [[9.61, 0, 0], [0, 9.61, 0], [0, 0, 9.48]], "born_charges_e": [{"site": "Zn", "mean": 2.04, "tensor": [[1.81, 0, 0], [0, 2.34, 0], [0, 0, 1.97]]}, {"site": "Sn", "mean": 2.84, "tensor": [[2.81, 0, 0], [0, 2.81, 0], [0, 0, 2.88]]}, {"site": "Te", "mean": -1.73, "tensor": [[-1.74, 0.17, -0.69], [0.17, -1.74, -0.69], [-0.54, -0.54, -1.7]]}]}, "ground_state": {"method": "r²SCAN+rVV10", "program": "dft", "energy_above_hull_meV_per_atom": 30, "magnetic_order": "none"}, "notes_on_the_results": {"notes": ["The field's first k-mesh was too coarse, so HSE06's response is from a finer one.", "The crystal has no gap in r²SCAN+rVV10, and a separate run found one of 0.36 eV in HSE06. Band gap in HSE06, with spin–orbit coupling: 0.17 eV, against 0.36 eV without it.", "Where the gap without exact exchange is narrow or closed, as it is here, HSE06's electronic permittivity can be far off.", "The remaining notes are on the crystal's structure and ground state.", "The ground state's bands, in r²SCAN+rVV10, touch or overlap only slightly, and that functional can close a real gap."]}, "run_times": {"this_property": ["HSE06 single point (7 atoms, 36 k-points): 19 s on 16 vCPUs (Intel Xeon).", "HSE06 DFPT permittivity and Born charges with their ground state (7 atoms, 36 k-points): 13 min on 16 vCPUs (Intel Xeon).", "HSE06 DFPT permittivity and Born charges with their ground state (7 atoms, 128 k-points, 1,600-point non-uniform k-mesh for the field's response in a reduced basis, 2×2×2 k-mesh for the exact exchange in that response): 31 min on 32 vCPUs (Intel Xeon).", "Together these used 20 vCPU-hours."]}}